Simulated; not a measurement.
{"stack_from_the_bottom_up": "Cu(111) | Sc-terminated ScSi(010)", "subject": "The electrical resistance and the adhesion of a clean, sharp join of two conductors, as at the floor of a via in a chip's wiring.", "series": ["Sharp joins with Cu(111) (what changes is the other conductor, and with it the match of the lattices)", "Sharp joins with Sc-terminated ScSi(010) (what changes is the other conductor, and with it the match of the lattices)"], "method": {"structure": "Plane-wave PAW r²SCAN in our DFT code, at 0 K, with a smooth cutoff centred on 450 eV and no spin–orbit coupling. The slab has 140 atoms and 88 Å², with vacuum beyond it and a dipole correction. Its crystals share one plane lattice, at which each bulk was relaxed along the normal. Each lead's outer planes keep that bulk's spacing, and the upper ones move as one block. The rest was relaxed with 10 k-points in the plane and 0.2 eV of Gaussian smearing, without spin.", "search": "The learned potentials PET-MAD-XS and PET-MAD proposed forms, in 360 relaxations and short anneals. Those varied each crystal's translation and twin, and the number of each lead's atoms at its face (by whole formula units), which come from or go to its bulk. 2 of 2 independent searches ended within 0.01 J/m² of PET-MAD's lowest. r²SCAN relaxed 6 forms, and the lowest that kept both leads' crystals whole is given. The faces, their terminations and orientation, and the repeat were chosen, and not searched. The interfaces were kept sharp, so mixing and reaction weren't tried.", "resistance": "Landauer transmission at zero bias between two semi-infinite perfect crystals, from plane-wave PAW DFT in our DFT code, in r²SCAN, PBEsol and LAK (the meta-GGA of Lebeda, Aschebrock and Kümmel), all on one structure. The junction's potential comes from a slab of 292 atoms, with about 15 Å or more of each crystal, k-points that span 38 Å or more, a Gaussian smearing of 0.1 eV and no search for lower electronic states. Each crystal's potential comes from a bulk run of its own. The plane waves fade out smoothly around 450 eV in r²SCAN, 360 eV in PBEsol and 570 eV in LAK. The conductance per area, G, is averaged over the electrons' energies at 300 K, with the atoms at rest, and is summed over 62 inequivalent k-points in r²SCAN, on a fixed mesh of 12×10. With G₁ and G₂ the perfect crystals' ballistic conductances, the specific resistance is 1/G − (1/G₁ + 1/G₂)/2, a formula that takes the arriving electrons' directions to be randomised. 1 fΩ m² is 10⁻¹⁵ Ω m².", "adhesion": "The work of adhesion parts two materials. A bare lead is left with a perfect, pure face, for which any atoms come from or go to its bulk. Each half keeps the stack's plane lattice, and was shaken and relaxed by r²SCAN, with no search for reconstructions. The energies are single points with 20 k-points and 0.15 eV of smearing, extrapolated to none, each with a search for lower electronic states, which tries other magnetic orders in r²SCAN only. PBEsol and RPBE use r²SCAN's structures, scaled evenly to their own mean volume of the two leads."}, "checks_and_errors": {"resistance": "This method missed its lab check. On sharp joins of 27 pairs of elemental metals, the main method differed from the resistances measured in cold, mostly sputtered multilayers by a factor of 1.8 on average, with 16 too high, and several off by over threefold. A magnet counted by a quarter of the sum of its two spins' resistances. Without the 4 pairs that mix most in those samples the mean factor was 1.6. Where two pairs' measurements differ by over 75%, it ordered them rightly 83% of the time. Through a layer of h-BN it was many orders of magnitude under the one measurement, whose transferred sheet may not have been in clean contact. We found no usable measurement for a conducting liner, a residue or a compound's join. As a second code, SIESTA with TBtrans repeated 88 of our smaller junctions in PBEsol, on the same structures and by the same formula. Of those, 53 had a liner or residue, and 81 were drawn at random. It gave no result on 2 more. It hadn't finished 2 more. Our DFT code's whole resistance differed from SIESTA's by a median 1.9%, and by at most 17%.", "adhesion": "Works of adhesion missed our lab check, on 12 similar pairs, nearly all with Cu. Clean cells at 0 K differed from the measurements, most of which were made hot, by 99% of their size on average (10 too high).", "our_tests_of_these_stacks": "In 12 stacks, longer leads with refined k-points moved the resistance by under 4%, but by 9% through graphene. In eight, denser k-points moved the work by under 1%. Relaxing 4 Å more of each lead moved the work by up to 3%, and the resistance by up to 4% in six joins and by 5, 9 and 21% through three crystalline films. In 12 joins drawn at random, a search of twice the effort from another seed found a form over 0.01 J/m² lower once, by 0.02 J/m². Another orientation can change both values far more. ", "limits": "A real join is often rough, mixed or contaminated. A small repeat has no widely spaced misfit dislocations, and fixes the crystals' orientation and strain."}, "layers_in_r²SCAN": {"lower Cu": {"crystal": "fcc", "surface_cells": 16, "principal_strains_in_the_plane_percent": [0.4, -0.8], "strain_along_the_normal_percent": 0.2}, "upper ScSi": {"crystal": "CrB type", "axes_of_its_indices_A": [4.0, 9.9, 3.7], "surface_cells": 6, "principal_strains_in_the_plane_percent": [0.9, -0.4], "strain_along_the_normal_percent": -0.1, "least_angle_between_its_closest_rows_and_those_of_the_crystal_below_deg": 5}, "atoms_added_to_the_lower_and_the_upper_lead's_perfect_face": [0, 0]}, "resistance": {"by_method": {"r²SCAN": {"specific_resistance_fOhm_m2": 2.97, "conductance_per_fOhm_m2": 0.2013, "perfect_crystal's_ballistic_conductance_per_fOhm_m2": {"lower Cu": 1.12, "upper ScSi": 0.322}, "percent_of_channels_reflected": {"lower Cu": 82.0, "upper ScSi": 37.4}, "percent_that_must_reflect_for_want_of_a_channel_at_the_same_wavevector_of_this_cell": {"lower Cu": 71.0, "upper ScSi": 0.0}, "change_in_the_resistance_on_every_other_k_point_percent": -2.4}, "PBEsol": {"specific_resistance_fOhm_m2": 2.88, "conductance_per_fOhm_m2": 0.2056, "perfect_crystal's_ballistic_conductance_per_fOhm_m2": {"lower Cu": 1.12, "upper ScSi": 0.326}, "percent_of_channels_reflected": {"lower Cu": 81.6, "upper ScSi": 37.0}, "percent_that_must_reflect_for_want_of_a_channel_at_the_same_wavevector_of_this_cell": {"lower Cu": 71.0, "upper ScSi": 0.0}, "change_in_the_resistance_on_every_other_k_point_percent": -3.5}, "LAK": {"specific_resistance_fOhm_m2": 2.9, "conductance_per_fOhm_m2": 0.2046, "perfect_crystal's_ballistic_conductance_per_fOhm_m2": {"lower Cu": 1.12, "upper ScSi": 0.326}, "percent_of_channels_reflected": {"lower Cu": 81.7, "upper ScSi": 37.2}, "percent_that_must_reflect_for_want_of_a_channel_at_the_same_wavevector_of_this_cell": {"lower Cu": 71.0, "upper ScSi": 0.0}, "change_in_the_resistance_on_every_other_k_point_percent": -2.2}}, "range_across_methods_as_percent_of_their_mean": 2.9, "what_it_adds_to_a_via_of_10_by_10_nm_in_r²SCAN_ohm": 29.7, "specific_resistance_if_the_join_scattered_every_electron_at_random_from_r²SCAN's_leads_fOhm_m2": 2.0}, "adhesion": {"lower Cu | upper ScSi": {"work_of_adhesion_J_m2": {"r²SCAN": 1.97, "PBEsol": 2.17, "RPBE": 1.49}, "work_functions_of_the_parted_faces_in_r²SCAN_eV": {"lower half": 4.85, "upper half": 2.58}}}, "bonds_and_charges_in_r²SCAN": {"lower Cu | upper ScSi": {"spacing_of_the_two_first_layers_A": 2.18, "their_ranges_of_heights_A": [0.69, 0.06], "pairs_of_the_two_materials": {"Cu-Si": {"shortest_A": 2.38, "within_2.92_A": {"per_nm2": 10.2, "mean_A": 2.66}}, "Cu-Sc": {"shortest_A": 2.5, "within_3.32_A": {"per_nm2": 28.4, "mean_A": 2.88}}}, "atoms_at_the_interface": {"lower Cu": {"Cu": {"atoms": 16, "mean_bader_charge_e": -0.17}}, "upper ScSi": {"Sc": {"atoms": 6, "mean_bader_charge_e": 1.49}}}}, "the leads' deeper relaxed planes": {"lower Cu": {"Cu": {"atoms": 32, "mean_bader_charge_e": 0.0}}, "upper ScSi": {"Si": {"atoms": 12, "mean_bader_charge_e": -1.47}, "Sc": {"atoms": 12, "mean_bader_charge_e": 1.47}}}, "net_bader_charge_e_per_nm2": {"lower Cu": -2.9, "upper ScSi": 2.9}}, "structure": {"about": "The relaxed slab. Its first 32 atoms and its next 24 are perfect crystal, which the lower and the upper lead continue.", "cell_A": [[8.7711, 0.0, 0.0], [-4.2898, 10.051, 0.0], [0.0, 0.0, 35.0]], "atoms_A": [["Cu", 3.01, 4.978, 8.568], ["Cu", 5.215, 6.234, 8.568], ["Cu", -1.351, 7.49, 8.568], ["Cu", 0.853, 8.747, 8.568], ["Cu", 3.058, 10.003, 8.568], ["Cu", 0.782, 1.208, 8.568], ["Cu", 2.986, 2.465, 8.568], ["Cu", 5.191, 3.721, 8.568], ["Cu", -1.375, 4.978, 8.568], ["Cu", 0.829, 6.234, 8.568], ["Cu", 3.034, 7.49, 8.568], ["Cu", -3.532, 8.747, 8.568], ["Cu", -1.327, 10.003, 8.568], ["Cu", 5.167, 1.208, 8.568], ["Cu", 7.372, 2.465, 8.568], ["Cu", 0.805, 3.721, 8.568], ["Cu", 3.763, 6.222, 6.5], ["Cu", -2.804, 7.478, 6.5], ["Cu", -0.599, 8.735, 6.5], ["Cu", 1.606, 9.991, 6.5], ["Cu", 8.1, 1.196, 6.5], ["Cu", 1.534, 2.453, 6.5], ["Cu", 3.739, 3.709, 6.5], ["Cu", 5.944, 4.966, 6.5], ["Cu", -0.623, 6.222, 6.5], ["Cu", 1.582, 7.478, 6.5], ["Cu", 3.787, 8.735, 6.5], ["Cu", -2.78, 9.991, 6.5], ["Cu", 3.715, 1.196, 6.5], ["Cu", 5.92, 2.453, 6.5], ["Cu", -0.647, 3.709, 6.5], ["Cu", 1.558, 4.966, 6.5], ["Si", -0.94, 8.385, 24.004], ["Si", 8.482, 0.009, 24.004], ["Si", 4.844, 1.684, 24.004], ["Si", 1.205, 3.36, 24.004], ["Si", 6.337, 5.035, 24.004], ["Si", 2.699, 6.71, 24.004], ["Sc", 2.277, 0.847, 24.577], ["Sc", 7.41, 2.522, 24.577], ["Sc", 3.771, 4.197, 24.577], ["Sc", 0.133, 5.872, 24.577], ["Sc", 5.265, 7.547, 24.577], ["Sc", 1.626, 9.223, 24.577], ["Sc", -0.94, 8.385, 26.775], ["Sc", 8.482, 0.009, 26.775], ["Sc", 4.844, 1.684, 26.775], ["Sc", 1.205, 3.36, 26.775], ["Sc", 6.337, 5.035, 26.775], ["Sc", 2.699, 6.71, 26.775], ["Si", 2.277, 0.847, 27.349], ["Si", 7.41, 2.522, 27.349], ["Si", 3.771, 4.197, 27.349], ["Si", 0.133, 5.872, 27.349], ["Si", 5.265, 7.547, 27.349], ["Si", 1.626, 9.223, 27.349], ["Cu", 0.794, 1.243, 14.818], ["Cu", 2.963, 2.472, 14.861], ["Cu", 5.137, 3.722, 14.843], ["Cu", -1.409, 4.947, 14.592], ["Cu", 0.722, 6.205, 15.075], ["Cu", 3.017, 7.538, 14.597], ["Cu", -3.52, 8.724, 14.898], ["Cu", 2.969, 0.002, 14.908], ["Cu", 5.181, 1.203, 14.509], ["Cu", 7.351, 2.474, 15.199], ["Cu", 0.73, 3.734, 14.507], ["Cu", 2.951, 4.963, 14.897], ["Cu", 5.154, 6.265, 14.875], ["Cu", -1.373, 7.459, 14.617], ["Cu", 0.912, 8.787, 15.02], ["Cu", 3.043, 10.032, 14.645], ["Cu", 1.531, 2.451, 12.66], ["Cu", 3.698, 3.724, 12.731], ["Cu", 5.871, 5.008, 12.697], ["Cu", -0.625, 6.243, 12.642], ["Cu", 1.505, 7.517, 12.741], ["Cu", 3.795, 8.77, 12.657], ["Cu", -2.8, 9.998, 12.763], ["Cu", 3.658, 1.228, 12.669], ["Cu", 5.927, 2.53, 12.691], ["Cu", -0.69, 3.738, 12.586], ["Cu", 1.555, 5.044, 12.702], ["Cu", 3.739, 6.226, 12.702], ["Cu", -2.848, 7.498, 12.68], ["Cu", -0.601, 8.807, 12.762], ["Cu", 1.605, 9.988, 12.61], ["Cu", 8.087, 1.277, 12.735], ["Cu", 2.257, 3.737, 10.636], ["Cu", 4.45, 4.981, 10.63], ["Cu", -2.107, 6.241, 10.625], ["Cu", 0.096, 7.522, 10.636], ["Cu", 2.314, 8.744, 10.614], ["Cu", -4.255, 10.024, 10.643], ["Cu", 2.228, 1.205, 10.621], ["Cu", 4.44, 2.474, 10.638], ["Cu", 6.627, 3.748, 10.604], ["Cu", 0.094, 4.996, 10.603], ["Cu", 2.282, 6.261, 10.64], ["Cu", 4.487, 7.495, 10.621], ["Cu", -2.072, 8.757, 10.654], ["Cu", 0.12, 10.017, 10.621], ["Cu", 6.629, 1.231, 10.63], ["Cu", 0.06, 2.471, 10.61], ["Sc", 2.689, 6.734, 16.997], ["Sc", -0.937, 8.355, 17.008], ["Sc", 8.435, 0.028, 17.011], ["Sc", 4.88, 1.662, 16.953], ["Sc", 1.164, 3.385, 16.953], ["Sc", 6.395, 5.019, 16.996], ["Si", 1.601, 9.208, 17.485], ["Si", 2.268, 0.857, 17.283], ["Si", 7.407, 2.52, 17.577], ["Si", 3.784, 4.191, 17.265], ["Si", 0.159, 5.886, 17.513], ["Si", 5.262, 7.546, 17.357], ["Si", 0.88, 7.551, 19.112], ["Si", -2.763, 9.234, 19.011], ["Si", 6.65, 0.837, 19.101], ["Si", 3.025, 2.525, 18.96], ["Si", -0.603, 4.204, 19.1], ["Si", 4.521, 5.857, 19.0], ["Sc", 4.069, 0.022, 19.639], ["Sc", 0.479, 1.681, 19.644], ["Sc", 5.568, 3.362, 19.643], ["Sc", 1.979, 5.026, 19.642], ["Sc", -1.707, 6.725, 19.643], ["Sc", 3.465, 8.367, 19.641], ["Sc", 0.879, 7.548, 21.851], ["Sc", -2.76, 9.225, 21.818], ["Sc", 6.661, 0.846, 21.846], ["Sc", 3.024, 2.523, 21.807], ["Sc", -0.613, 4.198, 21.846], ["Sc", 4.519, 5.87, 21.816], ["Si", 4.095, 0.011, 22.412], ["Si", 0.459, 1.685, 22.414], ["Si", 5.589, 3.359, 22.414], ["Si", 1.954, 5.034, 22.413], ["Si", -1.688, 6.71, 22.413], ["Si", 3.447, 8.384, 22.413]]}, "run_times": ["r²SCAN relaxation of a bulk crystal, in our DFT code (1 atoms): 5 s on 8 vCPUs (AMD EPYC).", "r²SCAN relaxation of a bulk crystal, in our DFT code (4 atoms): 27 s on 16 vCPUs (Intel Xeon).", "r²SCAN relaxation of the bulk crystals on their common plane lattice, in our DFT code (4 atoms): 61 s on 16 vCPUs (AMD EPYC).", "search for the stack's forms with the learned potentials PET-MAD-XS and PET-MAD, 2 runs (140 atoms): 420 to 441 s each on 16 vCPUs (Intel Xeon).", "r²SCAN relaxation of the stack, in our DFT code, 4 runs (140 to 141 atoms): 355 to 743 s each on 32 vCPUs (AMD EPYC, Intel Xeon).", "r²SCAN relaxation of the stack, in our DFT code, 2 runs (138 to 139 atoms): 191 to 982 s each on 16 vCPUs (AMD EPYC, Intel Xeon).", "r²SCAN single point of a strained bulk crystal, in our DFT code (1 atoms): 112 s on 16 vCPUs (Intel Xeon).", "r²SCAN single point, in our DFT code (140 atoms): 66 s on one H100.", "r²SCAN relaxation of one of the parted halves, in our DFT code, 2 runs (60 to 80 atoms): 122 to 521 s each on 16 vCPUs (Intel Xeon).", "r²SCAN single point, in our DFT code, 2 runs (60 to 80 atoms): 767 to 1,750 s each on 16 vCPUs (AMD EPYC, Intel Xeon).", "PBEsol relaxation of a bulk crystal, in our DFT code (1 atoms): 5 s on 8 vCPUs (AMD EPYC).", "PBEsol relaxation of a bulk crystal, in our DFT code (4 atoms): 36 s on 16 vCPUs (Intel Xeon).", "PBEsol single point, in our DFT code, 2 runs (60 to 80 atoms): 340 to 590 s each on 16 vCPUs (Intel Xeon 6975P-C).", "RPBE relaxation of a bulk crystal, in our DFT code (1 atoms): 5 s on 8 vCPUs (AMD EPYC).", "RPBE relaxation of a bulk crystal, in our DFT code (4 atoms): 46 s on 16 vCPUs (Intel Xeon).", "RPBE single point, in our DFT code, 2 runs (60 to 80 atoms): 496 to 745 s each on 16 vCPUs (Intel Xeon, Intel Xeon 6975P-C).", "PBEsol single point, in our DFT code (140 atoms): 612 s on 32 vCPUs (Intel Xeon).", "RPBE single point, in our DFT code (140 atoms): 751 s on 32 vCPUs (AMD EPYC).", "r²SCAN transmission in our DFT code (292 atoms): 145 s on one H100.", "PBEsol transmission in our DFT code (292 atoms): 123 s on one H100.", "LAK transmission in our DFT code (292 atoms): 191 s on one H100."]}